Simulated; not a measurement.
{"formula": "MgHf2Co2Ir2Al", "space_group": "P-4m2", "property": "Mössbauer parameters", "of": {"nucleus": "193Ir"}, "method": {"name": "r²SCAN", "program": "dft", "known_error": "These runs use the DFT code's usual PAW data, as the ground state did."}, "notes": ["The hyperfine field rests on the calculated magnetic order, leaves out its orbital and dipolar parts, which can be as large, and isn't given as a value. It has hardly been tested at this nucleus, and may be several times off.", "Spin–orbit coupling is left out, which can move the gradients at and beside Hf and Ir. In our tests it moved some heavy elements' by next to nothing, and Bi's in Bi₂Se₃ by over half.", "The gradients are those of the magnetic state, whose order, uneven filling of the orbitals or slight distortion can give a site a gradient or an asymmetry that the structure's symmetry forbids.", "The remaining notes are on the crystal's structure and ground state.", "r²SCAN puts the magnetic metals Cr, Fe and Co too low in energy beside many of their compounds, so one that has been made can seem unstable, most of all where that element is among its competing phases.", "r²SCAN can give a metal moments that are too large, or that the real one lacks, and can choose the wrong order."], "values": {"sites": {"Ir": {"isomer_shift_mm_per_s": 1.37, "quadrupole_splitting_mm_per_s": 0.86, "Vzz_1e21_V_per_m2": 5.12, "asymmetry": 0.72, "Vzz_axis": "at right angles to c", "contact_hyperfine_field_T": null}}}, "structure": {"cell": {"a": 4.402, "c": 6.227}, "sites": [["Mg", "1a", 0, 0, 0], ["Hf", "1b", 0.5, 0.5, 0], ["Hf", "1d", 0, 0, 0.5], ["Co", "2g", 0, 0.5, 0.2561], ["Ir", "2g", 0, 0.5, 0.7436], ["Al", "1c", 0.5, 0.5, 0.5]], "relaxed_in": "r²SCAN", "starting_structure": "a calculated one from the Open Quantum Materials Database"}, "ground_state": {"method": "r²SCAN", "program": "dft", "energy_above_hull_meV_per_atom": 15, "magnetic_order": "antiferromagnetic"}, "notes_on_the_results": {"notes": ["The parameters are for atoms at rest. Velocities are for the γ ray of 73 keV. The splitting has the sign of eQVzz, for the ground level's tabulated quadrupole moment Q of +751 mb (Stone, IAEA, INDC(NDS)-0833, 2021).", "At Ir, a coarser mesh of k-points changes the quadrupole splitting by 0.05 mm/s.", "At Ir the calculation gives a contact hyperfine field of size 21.3 T.", "By Löwdin's projections in the DFT code, Ir's d orbitals hold 8.14 electrons, and dxy + dx²−y² − (dxz + dyz)/2 − dz² is −0.05, with z along the axis of Vzz. These counts move charge from anions to cations, so they compare only between sites with like neighbours, and to about 0.03 electron. A positive imbalance makes Vzz more positive, but uneven p orbitals, which aren't counted, often outweigh it.", "The isomer shift is against Ir metal, from the density at the nucleus by a straight line that is fitted to the measured shifts of 7 sites. So few sites make the known error itself unsure, and five of them are complex ions, which we calculated in salts of our own choice."]}, "run_times": {"this_property": ["r²SCAN single point with electric field gradients (16 atoms, 768 k-points, spin-polarised): 2.4 min on 16 vCPUs (Intel Xeon).", "r²SCAN single point with electric field gradients on a coarser k-mesh as a check (16 atoms, 360 k-points, spin-polarised): 8.9 min on 4 vCPUs (Intel Xeon).", "r²SCAN single point (16 atoms, 400 k-points, spin-polarised): 1.7 min on 16 vCPUs (AMD EPYC).", "Together these used 1.7 vCPU-hours."]}}